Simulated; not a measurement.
{"formula": "La2PtZnIn", "space_group": "P2_1/m", "property": "relaxed structure and formation energy", "method": {"name": "r²SCAN", "program": "dft", "known_error": "On alloys and other crystals with few anions or none in our tests, it missed measured formation enthalpies by 0.05 eV per atom and volumes by 1.5% on average. Its competing phases and elements may have used any of our builds. Put on one zero, their energies agreed within 0.13 meV per atom in nine of ten, but about one magnetic run in fifty ended in another state."}, "notes": ["A learned potential took the relaxation's first steps, and DFT finished it. No distortion of lower symmetry was looked for, except any that an order of spins or orbitals brings, so the crystal may be unstable against one.", "The values with spin–orbit coupling rest on a further run, with no atom moved. All the others leave it out.", "The hull is built from a list of measured and predicted phases of these elements, in the same method. Most of those were relaxed by a learned potential and then loosely by DFT, which in a few left the potential's cell as it was.", "In our tests the cohesive energies of 22 transition metals missed by 0.4 eV per atom on average, and a compound carries its elements' errors in proportion.", "The states at the Fermi level are averaged over about 0.1 eV.", "A label such as La1 counts that element's sites, in the structure's order.", "The formation energy is relative to double hcp La, fcc Pt, hcp Zn and tetragonal In.", "Our list of phases has no other structure of this formula, so none was compared."], "structure": {"cell": {"a": 7.447, "b": 4.628, "c": 7.938, "beta": 107.75}, "sites": [["La", "2e", 0.1409, 0.25, 0.3384], ["La", "2e", 0.2937, 0.25, 0.9502], ["Pt", "2e", 0.8816, 0.25, 0.9168], ["Zn", "2e", 0.554, 0.25, 0.6749], ["In", "2e", 0.6625, 0.25, 0.3503]], "relaxed_in": "r²SCAN", "before_relaxation": {"source": "a calculated one from the Alexandria database", "space_group": "P2_1/m", "cell": {"a": 7.447, "b": 4.669, "c": 7.938, "beta": 107.72}, "sites": [["La", "2e", 0.1404, 0.25, 0.3369], ["La", "2e", 0.2946, 0.25, 0.9496], ["Pt", "2e", 0.8827, 0.25, 0.9206], ["Zn", "2e", 0.5535, 0.25, 0.6752], ["In", "2e", 0.6664, 0.25, 0.3511]]}}, "values": {"formation_energy_eV_per_atom": -0.816, "energy_above_hull_meV_per_atom": 54, "cohesive_energy_eV_per_atom": 4.3, "band_gap_eV": 0.0, "states_at_fermi_level_per_eV_per_atom": 0.56, "unenhanced_sommerfeld_coefficient_mJ_per_K2_per_mol_of_atoms": 1.32, "density_g_per_cm3": 8.33, "volume_Å3_per_atom": 26.05, "magnetic_order": "none", "formation_energy_with_spin_orbit_eV_per_atom": -0.807, "band_gap_with_spin_orbit_eV": 0.0, "states_at_fermi_level_with_spin_orbit_per_eV_per_atom": 0.55, "dimensions_of_bonding": 3, "is_polar": false, "nearest_neighbours_Å": {"Pt–Zn": 2.6, "Zn–In": 2.79, "La–Pt": 3.0}, "neighbours": {"La1": "3 Pt (2 at 3.05 and 1 at 3.31 Å), 3 Zn (2 at 3.27 and 1 at 3.40 Å), 3 In (2 at 3.38 and 1 at 3.59 Å) and 1 La at 3.60 Å", "La2": "3 Pt at 3.00 Å, 3 Zn (1 at 3.33 and 2 at 3.67 Å), 3 In (2 at 3.41 and 1 at 3.51 Å) and 3 La (1 at 3.60 and 2 at 3.73 Å)", "Pt": "1 Zn at 2.60 Å, 2 Pt at 2.96 Å and 6 La (3 at 3.00, 2 at 3.05 and 1 at 3.31 Å)", "Zn": "1 Pt at 2.60 Å, 3 In (2 at 2.79 and 1 at 2.93 Å), 6 La at 3.27 to 3.67 Å and 2 Zn at 3.51 Å", "In": "3 Zn (2 at 2.79 and 1 at 2.93 Å) and 6 La at 3.38 to 3.59 Å"}, "lowest_mixture_of_other_formulas": [{"formula": "LaZnIn", "space_group": "P6_3mc", "share_of_atoms": 0.6, "formation_energy_eV_per_atom": -0.6, "structure_is_from": "our own calculations"}, {"formula": "LaPt", "space_group": "Cmcm", "share_of_atoms": 0.4, "formation_energy_eV_per_atom": -1.273, "structure_is_from": "the Materials Project"}], "energy_above_that_mixture_meV_per_atom": 54}, "notes_on_the_results": {"notes": ["No lower state came from starting with parallel or opposed spins."]}, "run_times": {"relaxation_and_ground_state": ["The learned potential PET-MAD, first guess at the structure, which DFT may not use (10 atoms): 12 s on 4 vCPUs (AMD EPYC).", "r²SCAN single point, 3 runs (10 atoms): from 24 s (140 k-points, light settings) to 29 s (36 k-points, spin-polarised) on 4 vCPUs (Intel Xeon), summing to 77 s.", "r²SCAN single point, 9 runs: from 7 s (10 atoms, 140 k-points, spin-polarised, light settings) to 34 s (20 atoms, 70 k-points, spin-polarised, light settings) on 16 vCPUs, summing to 2.3 min.", "r²SCAN relaxation (10 atoms, 150 k-points, 6 steps): 13 s on 16 vCPUs (AMD EPYC).", "r²SCAN single point with band energies (10 atoms, 180 k-points, bands at 264 k-points): 13 s on 16 vCPUs (AMD EPYC).", "r²SCAN single point with density of states (10 atoms, 80 k-points, 640-point k-mesh for the density of states): 23 s on 16 vCPUs (Intel Xeon).", "r²SCAN+SOC single point with density of states (10 atoms, 80 k-points, 640-point k-mesh for the density of states): 37 s on 16 vCPUs (AMD EPYC).", "Together these used 65 vCPU-minutes."]}}